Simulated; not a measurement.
{"formula": "AgBiO3", "space_group": "R-3", "property": "surface energy and work function", "of": {"face": "(1 0 -1 1)", "terminations": ["half a plane of Ag, with O at 0.34 Å beneath it as cut", "half a plane of Ag, with O at 0.77 Å beneath it as cut"]}, "method": {"name": "r²SCAN on a slab", "program": "dft", "known_error": "In our r²SCAN tests, work functions were 0.2 eV too low on average and up to 0.7 (37 faces of 16 crystals), and five elements' mean surface energies within 21% of measurement; compounds' are untested."}, "notes": ["The surface stress is rough: in our test on one face of a metal, it went from 0.8 to 1.9 N/m with the mesh and the thickness.", "The cut leaves half of one plane on each side, and a face that ends in a whole plane can have very different values.", "The cut breaks 12.8 Ag–O (2.33 to 2.63 Å) and 6.4 Bi–O (2.12 to 2.17 Å) bonds per nm², for the two new faces together.", "The slab's two sides differ, so its energy and stress are their means, and any pair of numbers is in the order of the terminations.", "The slab is bare and stoichiometric. A learned potential (PET-OMat) chose its cut and starting positions, from which r²SCAN relaxed it, with its middle held. A reconstruction may have been missed, and no other thickness was tried.", "The values leave out spin–orbit coupling.", "The remaining notes are on the crystal's structure and ground state.", "r²SCAN puts Cu's and Ag's filled d levels too high, so such a compound's gap is typically 0.8 to 1.5 eV too narrow, and can close."], "caution": "Some of these results are doubtful; see the notes after them.", "structure": {"cell": {"a": 5.682, "c": 15.803}, "sites": [["Ag", "6c", 0, 0, 0.1319], ["Bi", "6c", 0, 0, 0.3425], ["O", "18f", 0.015, 0.3862, 0.925]], "relaxed_in": "r²SCAN", "starting_structure": "a measured one from the Crystallography Open Database", "slab": {"atoms": 60, "thickness_A": 14.1, "surface_cell": {"a": 5.68, "b": 11.03, "gamma": 90.0}}}, "values": {"mean_surface_energy_J_per_m2": 0.7, "work_function_eV": [6.4, 4.68], "mean_tensile_surface_stress_averaged_over_directions_N_per_m": 0.8, "outer_atoms_move_out_from_slab_middle_A": [{"Ag": -0.41}, {"Ag": -1.27}]}, "ground_state": {"method": "r²SCAN", "program": "dft", "energy_above_hull_meV_per_atom": 61, "magnetic_order": "none"}, "notes_on_the_results": {"notes": ["Relaxing forms new Ag–O bonds of 1.98 Å in place of severed ones.", "It moves Ag atoms by up to 1.3 Å, so the values are of a face that has rearranged, and may no longer end as it was cut.", "Another cut of this face gives 0.73 J/m², as the mean of its two sides."]}, "run_times": {"this_property": ["The learned potential PET-OMat, first guess at the structure, which DFT may not use (10 atoms): 11 s on 4 vCPUs (AMD EPYC).", "The learned potential PET-OMat, screening and relaxations of candidate slabs, 3 runs (at most 112 atoms): from 61 s (1 face) to 5.5 min (14 faces) on 16 vCPUs, summing to 7.6 min.", "r²SCAN relaxation in a fixed cell, 4 runs (cell with vacuum): from 20 s (30 atoms, 49 k-points, 5 steps) to 5.4 min (60 atoms, 28 k-points, 12 steps) on 16 vCPUs (AMD EPYC), summing to 8.1 min.", "r²SCAN single point, 8 runs: from 27 s (10 atoms, 1,300 k-points) to 3.4 min (60 atoms, 50 k-points, cell with vacuum) on 16 vCPUs (AMD EPYC), summing to 8.9 min.", "r²SCAN single point with band energies (30 atoms, 90 k-points, bands at 29 k-points, cell with vacuum): 60 s on 16 vCPUs (AMD EPYC).", "Together these used 6.8 vCPU-hours.", "These runs were for 4 cuts of its faces together."]}}